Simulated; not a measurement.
{"formula": "Rb3Sr2NpSe6", "space_group": "C2/m", "property": "orbital make-up of the electronic states", "method": {"name": "r²SCAN+rVV10, with Löwdin's projections of the states", "program": "our DFT code", "known_error": "In our tests on 61 crystals, our DFT code and VASP agreed within 0.05 eV on a centre and 1 point on a share nine times in ten, but another choice of orbitals often changes a share by 10 to 60% of itself, and typically moves a centre by 0.1 eV, or by 0.3 for an early metal's d and 0.7 for a metal's p."}, "notes": ["Our DFT code projects the states on free atoms' orbitals, made orthogonal by Löwdin's method, and our own script averages over energy, so counts and shares are approximate.", "A shell's centre is the mean energy of the middle 80% of its filled states, over all its element's atoms, and its marks are the means around their 10% and 90% points. Its count includes its share of the bonds, so a formally empty shell has one too.", "Energies are from the valence-band top, and states are counted down to −12 eV, or −17 for Rb 4p, Np 6d and Se 4p. A shell may have gaps between its marks, so its centre is a mean and needn't be a level. Weight in a distant band can pull a mark far out, and the centre too.", "In reality the 5f states of Np are much changed by spin–orbit coupling and by correlation, which are left out, so their figures are only a rough guide.", "The shares of the highest filled and the lowest empty state are means over any states that are degenerate with them. Those within 0.3 eV can differ, since a flatter band nearby can outweigh that state.", "The rest of the states lies in shells that aren't named, such as most elements' outer s, or in no orbital, as between the atoms. Most metals' empty p shells aren't projected on, so their neighbours' counts and shares take in part of that weight.", "The empty d shell of Sr is projected on for the shares, and not for the counts.", "The d shells of Sr and Np are wide enough to take in part of the neighbours' states, so their weight in the filled states can be too high.", "These states are calculated without spin–orbit coupling, which would split Rb 4p and Se 4p.", "The remaining notes are on the crystal's structure and ground state.", "A partly filled 5f shell has several states in r²SCAN, and a calculation can end in one that is up to 0.1 eV per atom above the lowest, with another gap and another ranking of the magnetic orders.", "The ground state's moments on neptunium are the spins alone, without the orbital moments that spin–orbit coupling brings. The real moments on neptunium, and their order, may be quite different, or they may vanish.", "r²SCAN puts the filled 5f levels of neptunium too high and the empty ones too low, so the real gap may be much wider than r²SCAN's.", "With spin–orbit coupling a gap in r²SCAN+rVV10 is usually too narrow, so it needn't be nearer the real one than the gap without.", "r²SCAN+rVV10 can choose the wrong magnetic order, or give one to a crystal that really has none."], "caution": "The crystal's structure or ground state is in some doubt; see the notes after the results.", "structure": {"cell": {"a": 7.591, "b": 13.131, "c": 8.284, "beta": 107.79}, "sites": [["Rb", "2a", 0, 0, 0], ["Rb", "4g", 0, 0.3255, 0], ["Sr", "4h", 0, 0.1659, 0.5], ["Np", "2d", 0, 0.5, 0.5], ["Se", "4i", 0.269, 0, 0.7051], ["Se", "8j", 0.2185, 0.3488, 0.7027]], "relaxed_in": "r²SCAN+rVV10", "starting_structure": "a calculated one from the Alexandria database"}, "values": {"filled_shells": {"Rb 4p": {"electrons_per_atom": 6.0, "centre_eV": -10.38, "lower_mark_eV": -10.8, "upper_mark_eV": -10.2}, "Np 6d": {"electrons_per_atom": 2.5, "centre_eV": null, "lower_mark_eV": null, "upper_mark_eV": -1.5}, "Np 5f": {"electrons_per_atom": 3.9, "centre_eV": -0.88, "lower_mark_eV": -1.4, "upper_mark_eV": -0.1}, "Se 4p": {"electrons_per_atom": 5.0, "centre_eV": -1.27, "lower_mark_eV": -2.3, "upper_mark_eV": -0.5}}, "shares_within_0.3_eV_of_the_valence_band_top_percent": {"Se 4p": 52, "Np 5f": 44, "Sr 4d": 1, "the rest": 3}, "shares_within_0.3_eV_of_the_conduction_band_bottom_percent": {"Np 5f": 50, "Se 4p": 42, "Sr 4d": 4, "the rest": 4}, "shares_of_the_highest_filled_state_percent": {"Np 5f": 48, "Se 4p": 48, "Sr 4d": 2, "the rest": 2}, "shares_of_the_lowest_empty_state_percent": {"Np 5f": 57, "Se 4p": 32, "Sr 4d": 4, "the rest": 6}}, "ground_state": {"method": "r²SCAN+rVV10", "program": "our DFT code", "energy_above_hull_meV_per_atom": 25, "magnetic_order": "antiferromagnetic"}, "notes_on_the_results": {"notes": ["Part of Np 6d lies far down, among the s bands, which pull its lower mark down to −11.6 eV, and can pull its centre too, which comes out at −3.32 eV, so neither is given as a value.", "The highest energy at which Rb 4p holds most of the states is −9.98 eV, and the next band begins 7.25 eV above that.", "The remaining notes are on the crystal's structure and ground state.", "The ground state's band edges weren't searched for again with spin–orbit coupling, so its gap with that may be too wide."]}, "run_times": {"this_property": ["Our DFT code, r²SCAN+rVV10 single point with density of states, 2 runs (24 atoms, 36 k-points, 288-point k-mesh for the density of states, spin-polarised): 4.5 to 5.2 min each on 16 vCPUs (Intel Xeon).", "Of these, the runs added for the analysis of the shells (methods run: r²SCAN+rVV10) used 83 vCPU-minutes.", "Of these, the runs added for the analysis of the band edges (methods run: r²SCAN+rVV10) used 72 vCPU-minutes.", "A calculation may also rest on runs that weren't added for it."]}}